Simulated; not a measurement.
{"formula": "ZnSnO2", "space_group": "C2/m", "property": "Seebeck coefficient against doping and temperature", "of": {"carriers": "holes"}, "method": {"name": "Boltzmann equation at a constant relaxation time, on HSE06's bands with spin–orbit coupling, as our own script fitted them to its levels and r²SCAN's", "program": "The DFT code and BoltzTraP2 26.3.1", "known_error": "In our only tests with gaps over 1 eV in r²SCAN, on three oxides and TiCoSb, whose gaps reach 2.2 eV, it fell short of all 14 measured coefficients, typically by a third. Our checks add no k-points between the lines that a note describes, so a value can occasionally be off by several times what they show, above all where many bands cross near an edge, as in a supercell."}, "notes": ["Each mass is that of one parabolic band with as many holes and the same conductivity or Seebeck coefficient.", "The values without an axis are for grains of all orientations side by side. In so low a symmetry the axes are the conductivity's principal ones, which are found anew at each doping and temperature.", "While one sign of carrier conducts, the coefficient depends on how the relaxation time changes with energy, and not on its length. The second set of values has scattering in proportion to the density of states, which in doped crystals missed measurements by more, nearly always falling short, and sometimes had the wrong sign.", "Doping only moves the Fermi level in the static crystal's bands, which is crude at 10²¹ per cm³. Phonon drag and polarons are left out, and whether the crystal can be so doped or so heated isn't calculated.", "The remaining notes are on the crystal's structure and ground state.", "The gap of an oxide of Zn, Cd, In or tetravalent Sn in r²SCAN is often half the real one."], "caution": "Some of these results are doubtful; see the notes after them.", "structure": {"cell": {"a": 16.065, "b": 3.383, "c": 11.895, "beta": 130.9}, "sites": [["Zn", "4i", 0.0848, 0, 0.1935], ["Zn", "4i", 0.1843, 0, 0.5887], ["Sn", "4i", 0.3209, 0, 0.9442], ["Sn", "4i", 0.4839, 0, 0.3318], ["O", "4i", 0.0752, 0, 0.976], ["O", "4i", 0.0879, 0, 0.3661], ["O", "4i", 0.3351, 0, 0.7736], ["O", "4i", 0.392, 0, 0.4347]], "relaxed_in": "r²SCAN", "starting_structure": "a calculated one from the Alexandria database"}, "values": {"net_doping_per_cm3": [1e+18, 1e+19, 1e+20, 1e+21], "seebeck_coefficient_microvolt_per_K": {"300 K": [704, 505, 307, 107], "600 K": [754, 555, 357, 159], "900 K": [800, 602, 404, 212]}, "seebeck_coefficient_with_scattering_by_density_of_states_microvolt_per_K": {"300 K": [699, 500, 304, 124], "600 K": [769, 570, 372, 178], "900 K": [810, 611, 413, 217]}, "seebeck_coefficient_by_axis_microvolt_per_K": {"best conducting": {"300 K": [706, 507, 309, 106], "600 K": [743, 545, 346, 142], "900 K": [778, 579, 381, 184]}, "second": {"300 K": [693, 494, 299, 132], "600 K": [799, 600, 403, 213], "900 K": [850, 652, 454, 258]}, "third": {"300 K": [696, 497, 296, 83], "600 K": [806, 608, 412, 250], "900 K": [900, 702, 505, 318]}}, "conductivity_over_relaxation_time_1e18_per_ohm_m_s": {"300 K": [0.01, 0.1, 1.0, 8.6], "600 K": [0.0078, 0.078, 0.77, 6.8], "900 K": [0.0069, 0.069, 0.68, 6.4]}, "conductivity_over_relaxation_time_by_axis_1e18_per_ohm_m_s": {"best conducting": {"300 K": [0.026, 0.26, 2.6, 22], "600 K": [0.019, 0.19, 1.9, 16], "900 K": [0.016, 0.16, 1.5, 14]}, "second": {"300 K": [0.003, 0.03, 0.29, 2.4], "600 K": [0.0026, 0.026, 0.26, 2.6], "900 K": [0.0029, 0.029, 0.29, 3.0]}, "third": {"300 K": [0.002, 0.02, 0.2, 1.4], "600 K": [0.0016, 0.016, 0.16, 1.5], "900 K": [0.0021, 0.021, 0.21, 2.3]}}, "fermi_level_below_the_valence_band_top_eV": {"300 K": [-0.16, -0.1, -0.04, 0.04], "600 K": [-0.37, -0.25, -0.13, 0.01], "900 K": [-0.58, -0.4, -0.22, -0.02]}, "conductivity_mass_in_electron_masses": {"300 K": [2.7, 2.7, 2.8, 3.3], "600 K": [3.6, 3.6, 3.7, 4.1], "900 K": [4.1, 4.1, 4.1, 4.4]}, "seebeck_mass_in_electron_masses": {"300 K": [5.1, 5.1, 5.0, 3.9], "600 K": [3.8, 3.8, 3.7, 3.3], "900 K": [3.6, 3.6, 3.6, 3.5]}, "highest_power_factor_over_relaxation_time_1e10_W_per_m_K2_s": {"300 K": 14, "600 K": 18, "900 K": 29}, "doping_at_that_power_factor_per_cm3": {"300 K": 4e+20, "600 K": 7e+20, "900 K": 1e+21}, "seebeck_coefficient_at_that_power_factor_microvolt_per_K": {"300 K": 188, "600 K": 188, "900 K": 212}, "gap_of_these_bands_eV": 2.39}, "ground_state": {"method": "r²SCAN", "program": "dft", "energy_above_hull_meV_per_atom": 128, "magnetic_order": "none"}, "notes_on_the_results": {"notes": ["The bands are r²SCAN's, corrected by a fit to HSE06's own levels at 41 k-points. Near the edges the fit misses a point that is left out of it by about 4 meV, on average.", "The bands have a gap of 2.39 eV, against a gap of 1.93 eV in r²SCAN with spin–orbit coupling.", "Within 0.3 eV of their top, the valence bands have maxima at a point near k = (0.77, 0.4, −0.62) (2 valleys), at a point near k = (0.01, 0.19, 0.47) (2 valleys, 0.21 eV lower) and at a point near k = (0.16, 0.49, −0.55) (2 valleys, 0.22 eV lower). Here k is in the reciprocal axes of the conventional cell. Valleys with a barrier of under 15 meV between them count as one. Where two bands cross, the interpolation can make the crossing look like a valley.", "The sums count the calculated bands' states within 1.2 eV of the band edges, with BoltzTraP2's limit on the Fermi function's argument (fd._FD_XMAX) set to 60. For the second set, our script finds the mean squared velocity at each energy in bins of 0.005 meV, on up to eight randomly shifted k-meshes.", "BoltzTraP2 interpolated the bands from 1,570 k-points that symmetry leaves distinct, and misses further points near the edges by about 1 meV. The crystal's lattice planes lie up to 9.0 Å apart, so each k-point near a band edge was put on a line of 16 across the zone, at right angles to those planes. As a check, the sums were repeated with lines of half as many, and with a Fourier series that is smoother from one line to the next, each time with other random shifts. That changes the given tables of Seebeck coefficients and conductivities by 1% or less, with a coefficient's size taken as at least 86 μV/K and at most 500.", "The highest power factor is sought among the dopings of 10¹⁷ to 10²¹ per cm³ that give the coefficient the carriers' own sign, and leave the Fermi level within 0.5 eV of the gap. At 900 K it is still rising at one of those limits.", "The remaining notes are on the crystal's structure and ground state.", "The crystal's relaxation began in space group P-1 with 16 atoms in the primitive cell, and ended within 0.03 Å of the higher symmetry of space group C2/m.", "Learned potentials relaxed some other structures of this formula and put them higher, and DFT didn't calculate them, so one may still be lower."]}, "run_times": {"this_property": ["r²SCAN+SOC single point with band energies, 8 runs (16 atoms, 48 k-points): from 10 s (bands at 11 k-points) to 67 s (bands at 100 k-points) on 16 vCPUs, summing to 4.8 min.", "Gaussian-process model of a hybrid's correction to the bands, 3 runs: 1 to 2 s each on 4 vCPUs (Intel Xeon), summing to 5 s.", "HSE06+SOC single point with band energies, 3 runs (16 atoms, 20 k-points, light settings): from 60 s to 3.0 min (both of those: bands at 9 k-points) on 16 vCPUs, summing to 6.1 min.", "r²SCAN+SOC single point with band energies, 12 runs (16 atoms, 48 k-points): from 41 s to 8.7 min (both of those: bands at 94 k-points) on 16 vCPUs (Intel Xeon), summing to 23 min.", "BoltzTraP2, band interpolation and Boltzmann transport, 3 runs (16 atoms, 6 bands): from 23 s (1,042 irreducible k-points) to 30 s (1,570 irreducible k-points) on 4 vCPUs (AMD EPYC), summing to 83 s.", "BoltzTraP2, band interpolation and search for valleys (16 atoms, 6 bands, 447 irreducible k-points): 8 s on 4 vCPUs (AMD EPYC).", "Together these used 9.0 vCPU-hours."]}}